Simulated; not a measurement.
{"formula": "SrCa2MnCl8", "space_group": "P2/m", "property": "relaxed structure and formation energy", "method": {"name": "r²SCAN+U+rVV10 (U = 1.7 eV on Mn)", "program": "dft", "known_error": "On oxides and halides with a U in our tests, it missed measured formation enthalpies by 0.03 eV per atom and volumes by 2% on average. Its competing phases and elements may have used any of our builds. Put on one zero, their energies agreed within 0.13 meV per atom in nine of ten, but about one magnetic run in fifty ended in another state."}, "notes": ["A learned potential took the relaxation's first steps, and DFT finished it. No distortion of lower symmetry was looked for, except any that an order of spins or orbitals brings, so the crystal may be unstable against one.", "The hull is built from a list of measured and predicted phases of these elements, in the same method. Most of those were relaxed by a learned potential and then loosely by DFT, which in a few left the potential's cell as it was.", "The energies of the metals with a U, and of O₂, F₂ and Cl₂, each have a shift that is fitted to measured formation enthalpies.", "A label such as Cl1 counts that element's sites, in the structure's order.", "Our list of phases has no other structure of this formula, so none was compared.", "In our tests on five chlorides and bromides, the gap in r²SCAN with a U was up to 1.5 eV too narrow.", "r²SCAN+U+rVV10 can choose the wrong magnetic order, or give one to a crystal that really has none."], "caution": "Some of these results are doubtful; see the notes after them.", "structure": {"cell": {"a": 6.139, "b": 8.23, "c": 6.409, "beta": 90.35}, "sites": [["Sr", "1a", 0, 0, 0], ["Ca", "2l", 0.5, 0.2607, 0.5], ["Mn", "1b", 0, 0.5, 0], ["Cl", "2m", 0.2676, 0, 0.6405], ["Cl", "2n", 0.2499, 0.5, 0.6726], ["Cl", "4o", 0.236, 0.2769, 0.156]], "relaxed_in": "r²SCAN+U+rVV10 (U = 1.7 eV on Mn)", "before_relaxation": {"source": "a calculated one from the Alexandria database", "space_group": "P2/m", "cell": {"a": 6.322, "b": 8.331, "c": 6.49, "beta": 90.54}, "sites": [["Sr", "1a", 0, 0, 0], ["Ca", "2l", 0.5, 0.2619, 0.5], ["Mn", "1b", 0, 0.5, 0], ["Cl", "2m", 0.2897, 0, 0.6614], ["Cl", "2n", 0.2691, 0.5, 0.6888], ["Cl", "4o", 0.215, 0.2787, 0.1719]]}}, "values": {"formation_energy_eV_per_atom": -2.451, "energy_above_hull_meV_per_atom": 39, "band_gap_eV": 4.79, "gap_is_direct": false, "least_direct_gap_eV": 4.92, "density_g_per_cm3": 2.6, "volume_Å3_per_atom": 26.98, "magnetic_order": "ferromagnetic", "kind_of_order_is_decided_in_this_method": false, "net_moment_μB_per_formula_unit": 5.0, "dimensions_of_bonding": 3, "is_polar": false, "nearest_neighbours_Å": {"Mn–Cl": 2.54, "Ca–Cl": 2.73, "Sr–Cl": 2.84}, "neighbours": {"Sr": "6 Cl (2 at 2.84 and 4 at 2.88 Å) [SrCl₆ octahedron, angles 75 to 105°]", "Ca": "6 Cl (4 at 2.73 and 2 at 2.74 Å) [CaCl₆ octahedron, angles 77 to 98°]", "Mn": "6 Cl (4 at 2.54 and 2 at 2.61 Å) [MnCl₆ octahedron]", "Cl1": "2 Ca at 2.73 Å and 1 Sr at 2.84 Å", "Cl2": "1 Mn at 2.61 Å and 2 Ca at 2.74 Å", "Cl3": "1 Mn at 2.54 Å, 1 Ca at 2.73 Å and 1 Sr at 2.88 Å"}, "shortest_distances_of_other_pairs_Å": {"Ca–Ca": 3.94}, "lowest_mixture_of_other_formulas": [{"formula": "CaCl2", "space_group": "Pbca", "share_of_atoms": 0.5, "formation_energy_eV_per_atom": -2.734, "structure_is_by_analogy": true}, {"formula": "MnCl2", "space_group": "R-3m", "share_of_atoms": 0.25, "formation_energy_eV_per_atom": -1.635, "structure_is_from": "the Materials Project"}, {"formula": "SrCl2", "space_group": "Pnma", "share_of_atoms": 0.25, "formation_energy_eV_per_atom": -2.857, "structure_is_by_analogy": true}], "energy_above_that_mixture_meV_per_atom": 39}, "notes_on_the_results": {"notes": ["Another state ties with parallel spins, which are shown by convention.", "The lowest orders that were compared lie within 1 meV per magnetic atom of each other, so in this method the crystal would order only below about 10 K, if at all, unless other pairs of spins couple more strongly.", "Through its 6 Cl, Sr shares edges with 2 Mn, and corners with 8 Ca. Through its 6 Cl, Ca shares edges with 2 Ca, and corners with 4 Sr and 4 Mn. Through its 6 Cl, Mn shares edges with 2 Sr, and corners with 8 Ca.", "The formation energy is relative to fcc Sr (ferromagnetic in r²SCAN+rVV10, unlike the real metal; the moments lower that metal by about 8 meV per Sr atom), fcc Ca, Mn's fitted energy and Cl₂'s fitted energy.", "The CaCl₂ in the mixture lies 10 meV per atom below a measured form, which is in space group Pnnm (COD 1011280).", "The SrCl₂ in the mixture lies 9 meV per atom below a measured form, which is in space group Fm-3m (COD 1541509).", "The magnetic order is undecided, since the lowest states are too close to rank with confidence.", "The gap depends on the order: in r²SCAN+U+rVV10 and on the same k-points, another state, with opposed spins and no net moment, has a gap that is 0.13 eV wider.", "Occupations of the d shells' natural orbitals, out of 1 for each spin, with U = 1.7 eV on Mn: Mn, majority 1.00 × 3, 0.99 × 2 and minority 0.09, 0.08, 0.02 × 3.", "The band gap runs from the top of the valence bands at the zone-boundary point k = (0, 0.5, 0) in the majority spin to the bottom of the conduction bands at Γ in the other. The least direct gap within one spin lies at Γ. Here k is in the reciprocal axes of the conventional cell."]}, "run_times": {"relaxation_and_ground_state": ["The learned potential PET-OMat, first guess at the structure, which DFT may not use (12 atoms): 9 s on 4 vCPUs (AMD EPYC).", "r²SCAN+U+rVV10 single point, 5 runs (12 atoms, spin-polarised): from 11 s (32 k-points, light settings) to 15 s (36 k-points) on 4 vCPUs, summing to 59 s.", "r²SCAN+U+rVV10 single point, 9 runs (spin-polarised): from 4 s (24 atoms, 16 k-points, light settings) to 15 s (24 atoms, 18 k-points, light settings) on 16 vCPUs, summing to 75 s.", "r²SCAN+U+rVV10 relaxation (12 atoms, 36 k-points, spin-polarised, 6 steps): 17 s on 16 vCPUs (Intel Xeon).", "r²SCAN+U+rVV10 single point with band energies, 2 runs (12 atoms, 108 k-points, spin-polarised): 7 s (bands at 10 k-points) and 25 s (bands at 74 k-points) on 16 vCPUs.", "Together these used 38 vCPU-minutes."]}}